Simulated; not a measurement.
{"formula": "Sc2TiGaC", "space_group": "P4/mmm", "property": "optical response and colour of a metal", "method": {"name": "r²SCAN", "program": "dft", "known_error": "In our tests on 21 metals, its reflectance near 633 nm missed the measured one by 4 percentage points in the median, but by 19 to 28 in copper, TiN and AuAl₂, and in an earlier test by 38 in VN."}, "notes": ["The spectrum is that of independent particles, without local fields or spin–orbit coupling. The free electrons' damping isn't calculated, but taken as 0.1 eV. The transitions between bands are smeared by 0.1 eV, and their lifetimes, which would smooth peaks and dips, are left out.", "A reflectance is a flat surface's at normal incidence, and the colour is that of its mirror reflection in daylight. They and ε are means over polarisations. The film is free-standing and has that mean ε, and the sunlight is AM1.5G. The sphere is far smaller than the wavelength, and a value for a range is a mean over photon energy.", "The lowest plasmon is taken as the first energy at which ε₁ rises through zero with an ε₂ under 2, or under 5 if that zero is sharp. The strongest peak of energy loss can lie far higher."], "values": {"unscreened_plasma_energy_of_free_electrons_eV": 2.94, "least_unscreened_plasma_energy_over_polarisations_eV": 2.81, "polarisation_of_plasmon_and_onset": "along c", "lowest_plasmon_eV": 0.64, "interband_onset_eV": 0.69, "width_of_clear_window_above_plasmon_eV": 0.05, "reflectance_percent": {"450 nm": 53, "550 nm": 54, "633 nm": 50, "650 nm": 50}, "permittivity_at_633_nm": {"ε1": 15, "ε2": 21}, "interband_ε2": {"0.5 eV": 0.5, "0.75 eV": 1.2, "1 eV": 6.0, "1.25 eV": 14, "1.5 eV": 17, "2 eV": 21, "3 eV": 16, "5 eV": 9.5}, "colour_CIELAB": {"L*": 78, "a*": -3, "b*": 0, "C*": 3}, "sunlight_absorbed_by_an_opaque_piece_percent": 52, "daylight_through_a_10_nm_film_percent": 18, "width_of_hyperbolic_range_eV": 0.0, "absorption_of_a_small_sphere_in_water_um2_per_um3": {"400 to 700 nm": 11, "700 to 1350 nm": 2.8}, "mean_interband_ε2_from_800_to_2500_nm": 8.0}, "structure": {"cell": {"a": 4.432, "c": 4.206}, "sites": [["Sc", "2e", 0, 0.5, 0.5], ["Ti", "1a", 0, 0, 0], ["Ga", "1c", 0.5, 0.5, 0], ["C", "1b", 0, 0, 0.5]], "relaxed_in": "r²SCAN", "starting_structure": "a calculated one from the Alexandria database"}, "ground_state": {"method": "r²SCAN", "program": "dft", "energy_above_hull_meV_per_atom": 52, "magnetic_order": "none"}, "notes_on_the_results": {"notes": ["The free electrons' plasma energy is 2.94 eV (2.8 across c and 3.2 along c). The plasmon is given for light polarised along c, where the crystal conducts best. With the transitions between bands, the lowest plasmon lies at 0.64 eV, where that polarisation's ε₁ rises through zero and ε₂, with the free electrons' part, is 4.2. With such a loss a zero counts only if its width is under a fifth of its energy, and this one's width is 0.09 eV, which depends on the assumed damping. By axis, the lowest plasmons are: 0.59 eV across c and 0.64 eV along c.", "Up to 8 eV, the mean ε₂ of the transitions between bands has a local peak of 26 at 2.3 eV. For light polarised along c, the ε₂ of the transitions between bands first reaches 1 at 0.69 eV. It stays under 1 from the plasmon up to 0.69 eV, which is a clear window of 0.05 eV, less than the transitions are smeared by.", "Between 0.5 and 5 eV, a small sphere of it in water absorbs with its most prominent peak at 0.57 eV, where its cross-section for each volume is 11 μm² per μm³ and ε is −2.2 + 4.5i for the polarisation that absorbs most. By 5 eV that cross-section has risen further, to 54. The sphere's plasmon needs ε₁ near −3.5 and a small ε₂.", "From 3.34 eV to 4.73 eV, ε₁ is negative for one polarisation and positive for another, and that is the widest of several such stretches. But to count as hyperbolic it has to be larger in size than ε₂ in both, and no such range is 0.05 eV wide. Within that stretch it comes nearest at 4.40 eV, where ε is −2.6 + 9.3i across c and 3.4 + 12i along c."]}, "run_times": {"this_property": ["r²SCAN single point with independent-particle optics (5 atoms, 686 k-points, 68 bands, k·p interpolation between the k-points): 39 s on 4 vCPUs (AMD EPYC)."]}}